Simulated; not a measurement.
{"material": "amorphous Zn₅₃Sn₂₈Ga₁₉ oxide", "family": "amorphous oxide semiconductors", "design": {"base": "Zn", "second": "Sn", "second_percent": 28, "third": "Ga", "third_percent": 19, "fourth": null, "fourth_percent": 0}, "nominal_atomic_percent": {"Ga": 8.0, "O": 57.89, "Sn": 11.79, "Zn": 22.32}, "method": "One cell of this glass, which learned potentials quenched from the melt and DFT then relaxed. One cell's values scatter about the glass's. Springs kept the hot anions from pairing. So fast a quench leaves more disorder than a real glass has, and the composition may really crystallise or unmix. VASP then calculated the cells in r²SCAN+rVV10 at one k-point, without spin. A cell counts as relaxed if no force is over 0.15 eV/Å. A learned potential proposes how the ions follow a strain or a field, and directions in which it slides are pinned. That can leave one cell's modulus a fifth too high. The moduli are Voigt's averages, an upper bound. Neighbours are counted within 1.32 times the cation's usual distance to its three nearest anions, and their means are over the cations. The mean bond length averages each kind of bond's median. The formation energy is from the elements' crystals and molecules, whose runs had their own cutoff and k-meshes, with no correction. The electrons' responses are plain r²SCAN's. ε∞ is from our DFT code, by perturbation theory on a 3×3×3 mesh, with the cells as VASP had relaxed them. The ions' part of κ is VASP's, with Born charges from a finite field at one k-point. The spectrum is VASP's, of independent electrons on a 3×3×3 mesh, with the empty bands raised by HSE06's shift. Tauc's line is fitted where α is 30,000 to 200,000 per cm, and no gap is given where it ends well below the cells' lowest transitions. The index is at 633 nm, from our DFT code's ε∞, with that spectrum's dispersion.", "check_against_measurements": {"summary": "Against measurements on dense films and bulk glasses of oxides and oxynitrides, this method's mean error, and its root-mean-square error in a change, were: density 1% low and 5% (45 cases); Young's modulus 18% low and 21% (29 cases); index 1% high and 3% (34 cases); dielectric constant κ 3% low and 37% (76 cases); Tauc gap 13% low and 23% (31 cases, and 1 with no value). Over amorphous materials of all sorts, they were 1% high and 2% for 50 bond lengths, and 1% high and 13% for 53 coordination numbers. No formation energy or thermal conductivity was compared. Those cases had ε∞ from VASP's finite field at one k-point, so the index and κ with our DFT code's ε∞ haven't been compared with measurements.", "properties": {"density": {"bar": "met", "least_change_taken_as_resolved": "12%"}, "Young's modulus": {"bar": "missed, with an error in a change of 21% (23% among films), against a bar of 11% and 64% for predicting no change", "least_change_taken_as_resolved": "26%"}, "refractive index": {"bar": "missed, with an error in a change of 4.1% among films, against a bar of 3.5% and 19% for predicting no change", "least_change_taken_as_resolved": "7%"}, "dielectric constant κ": {"bar": "missed, with an error in a change of 37% (45% among films), against a bar of 15% and 90% for predicting no change", "least_change_taken_as_resolved": "57%"}, "mean bond length": {"bar": "missed, with an error in a change of 2.7% among films, against a bar of 2% and 22% for predicting no change", "least_change_taken_as_resolved": "4%"}, "mean coordination number": {"bar": "missed, with an error in a change of 13% (15% among films), against a bar of 10% and 69% for predicting no change", "least_change_taken_as_resolved": "17%"}}}, "atoms_in_the_cell": {"Ga": 8, "O": 58, "Sn": 12, "Zn": 22}, "density_g_per_cm3": 5.879, "youngs_modulus_gpa": 110.756, "mean_coordination": 4.738, "mean_bond_length_angstrom": 1.99, "formation_energy_ev_per_atom": -1.723, "static_dielectric_constant": 12.782, "refractive_index": 2.06, "bulk_modulus_gpa": 108.613, "shear_modulus_gpa": 41.636, "electronic_dielectric_constant": 4.053, "hse06_gap_between_levels_at_gamma_ev": 2.682, "failures": [], "structure_from_the_learned_potential": {"cubic_cell_side_angstrom": 10.716, "positions_angstrom": {"Ga": [[5.432, 8.634, 0.705], [6.352, 6.475, 9.495], [7.442, 9.834, 4.963], [4.18, 4.642, 0.899], [7.333, 1.442, 9.322], [2.45, 10.549, 7.358], [5.226, 3.01, 3.668], [8.726, 5.28, 0.821]], "O": [[6.784, 9.693, 3.304], [3.767, 10.633, 4.348], [1.398, 8.223, 0.921], [5.036, 2.956, 0.252], [0.577, 10.712, 0.289], [6.549, 8.687, 6.118], [7.551, 5.04, 10.125], [6.509, 4.82, 7.328], [3.161, 1.167, 10.4], [3.967, 8.64, 10.341], [7.776, 1.616, 0.371], [3.878, 4.01, 7.693], [7.637, 10.419, 8.839], [6.048, 1.695, 2.549], [4.333, 10.077, 7.266], [5.73, 1.964, 8.443], [8.791, 1.254, 3.221], [1.519, 9.689, 5.989], [3.117, 10.544, 1.872], [10.595, 5.294, 0.769], [6.832, 7.926, 10.475], [5.14, 7.021, 7.964], [10.692, 4.535, 3.699], [5.87, 10.458, 0.778], [6.81, 0.662, 5.827], [2.007, 9.462, 8.785], [10.064, 8.499, 9.233], [1.032, 2.35, 2.202], [2.903, 7.649, 3.983], [8.862, 9.617, 1.183], [1.05, 3.849, 7.008], [9.228, 9.53, 5.342], [8.334, 3.918, 2.08], [8.454, 2.667, 8.494], [4.834, 5.724, 10.276], [2.869, 1.631, 7.597], [1.606, 1.696, 5.087], [1.959, 6.272, 9.055], [7.867, 6.822, 7.997], [9.248, 4.145, 6.565], [5.554, 4.494, 2.401], [0.229, 0.641, 7.577], [5.587, 6.112, 4.678], [4.567, 2.517, 5.422], [10.644, 7.882, 3.226], [3.607, 2.467, 2.739], [9.644, 1.783, 5.7], [8.109, 6.359, 5.034], [4.757, 7.831, 2.168], [2.941, 5.407, 2.061], [0.092, 6.944, 6.056], [8.292, 6.461, 2.195], [10.051, 5.523, 8.832], [6.833, 3.586, 4.558], [2.683, 4.518, 4.738], [2.705, 3.88, 10.373], [0.621, 10.504, 3.433], [0.32, 2.827, 9.517]], "Sn": [[4.508, 1.188, 1.27], [7.174, 5.345, 3.502], [0.911, 4.73, 9.782], [2.296, 0.959, 3.356], [0.018, 9.401, 1.839], [6.536, 6.697, 6.378], [10.267, 2.554, 7.516], [3.896, 2.57, 9.16], [8.308, 4.723, 8.21], [2.696, 3.123, 6.154], [7.554, 0.286, 1.96], [0.012, 0.165, 5.428]], "Zn": [[9.439, 7.682, 4.747], [4.146, 8.624, 8.497], [0.083, 10.298, 9.137], [1.17, 1.878, 0.302], [3.799, 5.932, 4.048], [0.014, 4.986, 5.625], [2.552, 9.932, 0.017], [10.458, 6.103, 2.61], [3.741, 5.718, 8.627], [8.345, 9.026, 10.038], [9.913, 7.225, 7.771], [4.388, 9.07, 3.542], [1.503, 7.926, 5.154], [1.175, 7.845, 9.713], [9.88, 2.838, 2.806], [6.37, 10.067, 7.513], [5.764, 3.196, 6.812], [7.957, 2.062, 4.864], [4.858, 0.553, 5.705], [2.835, 7.387, 1.922], [1.827, 4.045, 2.987], [6.835, 3.154, 1.138]]}}, "structure_relaxed_by_dft": {"cubic_cell_side_angstrom": 10.709, "positions_angstrom": {"Ga": [[5.433, 8.622, 0.706], [6.347, 6.47, 9.477], [7.428, 9.836, 4.961], [4.181, 4.642, 0.902], [7.333, 1.43, 9.315], [2.445, 10.544, 7.342], [5.23, 3.008, 3.667], [8.73, 5.29, 0.82]], "O": [[6.751, 9.694, 3.299], [3.765, 10.625, 4.341], [1.39, 8.212, 0.931], [5.039, 2.952, 0.243], [0.572, 10.701, 0.294], [6.54, 8.679, 6.114], [7.538, 5.014, 10.131], [6.5, 4.813, 7.328], [3.164, 1.163, 10.389], [3.956, 8.623, 10.342], [7.784, 1.615, 0.374], [3.88, 4.006, 7.684], [7.649, 10.399, 8.828], [6.05, 1.696, 2.541], [4.334, 10.074, 7.26], [5.722, 1.948, 8.437], [8.784, 1.241, 3.224], [1.501, 9.677, 5.985], [3.119, 10.532, 1.867], [10.602, 5.299, 0.779], [6.84, 7.911, 10.475], [5.123, 7.022, 7.946], [10.683, 4.533, 3.703], [5.867, 10.454, 0.766], [6.806, 0.675, 5.835], [2.014, 9.45, 8.78], [10.062, 8.488, 9.225], [1.028, 2.346, 2.202], [2.912, 7.652, 3.978], [8.852, 9.603, 1.192], [1.054, 3.848, 7.012], [9.219, 9.534, 5.328], [8.326, 3.923, 2.078], [8.446, 2.661, 8.484], [4.833, 5.714, 10.261], [2.855, 1.634, 7.601], [1.619, 1.691, 5.092], [1.953, 6.266, 9.043], [7.856, 6.816, 7.997], [9.243, 4.154, 6.566], [5.554, 4.497, 2.395], [0.215, 0.641, 7.574], [5.577, 6.105, 4.674], [4.564, 2.517, 5.416], [10.652, 7.888, 3.253], [3.605, 2.463, 2.725], [9.654, 1.806, 5.68], [8.1, 6.353, 5.038], [4.771, 7.802, 2.172], [2.931, 5.402, 2.06], [0.096, 6.938, 6.058], [8.301, 6.475, 2.204], [10.036, 5.518, 8.844], [6.839, 3.593, 4.558], [2.68, 4.508, 4.726], [2.705, 3.878, 10.362], [0.622, 10.507, 3.43], [0.314, 2.829, 9.513]], "Sn": [[4.507, 1.189, 1.266], [7.173, 5.349, 3.497], [0.911, 4.729, 9.782], [2.3, 0.959, 3.353], [0.016, 9.396, 1.847], [6.521, 6.69, 6.371], [10.261, 2.559, 7.511], [3.893, 2.569, 9.151], [8.299, 4.715, 8.212], [2.7, 3.127, 6.152], [7.546, 0.288, 1.957], [0.009, 0.175, 5.42]], "Zn": [[9.425, 7.678, 4.765], [4.101, 8.611, 8.487], [0.076, 10.293, 9.134], [1.154, 1.877, 0.301], [3.792, 5.926, 4.031], [0.023, 4.986, 5.623], [2.552, 9.93, 0.018], [10.465, 6.109, 2.624], [3.735, 5.716, 8.613], [8.349, 9.0, 10.031], [9.908, 7.217, 7.764], [4.407, 9.055, 3.546], [1.479, 7.936, 5.11], [1.18, 7.841, 9.715], [9.869, 2.836, 2.815], [6.356, 10.053, 7.522], [5.773, 3.182, 6.804], [7.953, 2.07, 4.867], [4.854, 0.555, 5.699], [2.84, 7.389, 1.919], [1.82, 4.036, 2.98], [6.838, 3.172, 1.108]]}}, "run_times": ["r²SCAN response to a field in our DFT code, 4 runs (100 to 102 atoms): 29 to 36 s each on one H100."]}